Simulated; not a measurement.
{"series": "Os adatoms on faces of Mo", "what_changes": "the face", "about": "These values are gathered from the members' own records, and the series may have further members that aren't given here. A pair of members is compared in the methods that have both. The methods disagree on it if two put it in opposite orders, each by more than any stated margin, and it's otherwise too close to tell if one is within that margin. Signs are counted likewise. A percentage is null where the mean size is within the margin. Agreement between methods doesn't show that they're right.", "quantities": [{"quantity": "barrier for hopping, in the easiest direction, in eV", "methods_and_checks": ["Plane-wave PAW in the DFT code. Sites and paths were searched on a learned potential that was corrected to each member's first method, and were converged in every semilocal one, while any hybrid's values are single points. A barrier for hopping is the highest saddle on the lowest route that was found from the adatom's lowest site to a copy of it, less that site's energy. On flat faces, mostly of metals, r²SCAN+rVV10's barriers have a median error of 26% against 87 measurements, which misses our mark of 20%."], "members": [{"member": "Mo(100)", "note": "Its own record lists a doubt, and the adatom is only metastable on the surface. A rearranged structure has an adsorption energy of -9.34 eV in PBEsol.", "PBEsol": 1.197, "r²SCAN+rVV10": 1.26, "RPBE": 1.261}, {"member": "Mo(110)", "r²SCAN+rVV10": 0.848, "PBEsol": 0.87, "RPBE": 0.798}, {"member": "Mo(211)", "note": "Its own record lists a doubt, and the adatom is only metastable on the surface.", "r²SCAN+rVV10": 0.776, "PBEsol": 0.758, "RPBE": 0.709}], "agreement": {"margin": 0.02, "all methods": {"on_each_member's_sign": {"agree": 3, "disagree": 0}, "on_each_pair's_order": {"agree": 3, "disagree": 0}}, "r²SCAN+rVV10 against PBEsol": {"on_each_member's_sign": {"agree": 3, "disagree": 0}, "on_each_pair's_order": {"agree": 3, "disagree": 0}, "mean_difference": 0.0197, "mean_absolute_difference_as_percent_of_the_mean_size": 3.6, "mean_absolute_difference_in_changes_between_members_as_percent_of_their_mean_size": 19.4}, "RPBE against PBEsol": {"on_each_member's_sign": {"agree": 3, "disagree": 0}, "on_each_pair's_order": {"agree": 3, "disagree": 0}, "mean_difference": -0.019, "mean_absolute_difference_as_percent_of_the_mean_size": 6.5, "mean_absolute_difference_in_changes_between_members_as_percent_of_their_mean_size": 31.0}}}, {"quantity": "barrier for exchange with a surface atom, in eV", "methods_and_checks": ["Plane-wave PAW in the DFT code. Sites and paths were searched on a learned potential that was corrected to each member's first method, and were converged in every semilocal one, while any hybrid's values are single points. In an exchange the adatom takes a surface atom's place, and that atom becomes the adatom. On flat faces, mostly of metals, r²SCAN+rVV10's barriers have a median error of 26% against 87 measurements, which misses our mark of 20%."], "members": [{"member": "Mo(100)", "note": "Its own record lists a doubt, and the adatom is only metastable on the surface. A rearranged structure has an adsorption energy of -9.34 eV in PBEsol.", "PBEsol": 1.074, "r²SCAN+rVV10": 1.123, "RPBE": 1.119}, {"member": "Mo(211)", "note": "Its own record lists a doubt, and the adatom is only metastable on the surface.", "r²SCAN+rVV10": 1.292, "PBEsol": 1.274, "RPBE": 1.194}], "agreement": {"margin": 0.02, "all methods": {"on_each_member's_sign": {"agree": 2, "disagree": 0}, "on_each_pair's_order": {"agree": 1, "disagree": 0}}, "r²SCAN+rVV10 against PBEsol": {"on_each_member's_sign": {"agree": 2, "disagree": 0}, "on_each_pair's_order": {"agree": 1, "disagree": 0}, "mean_difference": 0.0335, "mean_absolute_difference_as_percent_of_the_mean_size": 2.9, "mean_absolute_difference_in_changes_between_members_as_percent_of_their_mean_size": 15.5}, "RPBE against PBEsol": {"on_each_member's_sign": {"agree": 2, "disagree": 0}, "on_each_pair's_order": {"agree": 1, "disagree": 0}, "mean_difference": -0.0175, "mean_absolute_difference_as_percent_of_the_mean_size": 5.3, "mean_absolute_difference_in_changes_between_members_as_percent_of_their_mean_size": 62.5}}}, {"quantity": "adsorption energy, in eV", "methods_and_checks": ["Plane-wave PAW in the DFT code. Sites and paths were searched on a learned potential that was corrected to each member's first method, and were converged in every semilocal one, while any hybrid's values are single points. An adsorption energy is from the clean slab and the free atom, and is negative where the atom binds. Against 26 measured adsorption energies of metal atoms, nearly all on metals, r²SCAN+rVV10's median error is 26% (0.53 eV; always guessing the measured median gives 15%), and it binds too strongly in 21. That misses our mark of 10%."], "members": [{"member": "Mo(100)", "note": "Its own record lists a doubt, and the adatom is only metastable on the surface. A rearranged structure has an adsorption energy of -9.34 eV in PBEsol.", "PBEsol": -8.868, "r²SCAN+rVV10": -7.822, "RPBE": -7.179}, {"member": "Mo(110)", "r²SCAN+rVV10": -7.424, "PBEsol": -8.272, "RPBE": -6.781}, {"member": "Mo(211)", "note": "Its own record lists a doubt, and the adatom is only metastable on the surface.", "r²SCAN+rVV10": -7.538, "PBEsol": -8.467, "RPBE": -6.825}], "agreement": {"margin": 0.02, "all methods": {"on_each_member's_sign": {"agree": 3, "disagree": 0}, "on_each_pair's_order": {"agree": 3, "disagree": 0}}, "r²SCAN+rVV10 against PBEsol": {"on_each_member's_sign": {"agree": 3, "disagree": 0}, "on_each_pair's_order": {"agree": 3, "disagree": 0}, "mean_difference": 0.941, "mean_absolute_difference_as_percent_of_the_mean_size": 11.0, "mean_absolute_difference_in_changes_between_members_as_percent_of_their_mean_size": 33.2}, "RPBE against PBEsol": {"on_each_member's_sign": {"agree": 3, "disagree": 0}, "on_each_pair's_order": {"agree": 3, "disagree": 0}, "mean_difference": 1.61, "mean_absolute_difference_as_percent_of_the_mean_size": 18.8, "mean_absolute_difference_in_changes_between_members_as_percent_of_their_mean_size": 33.2}}}]}